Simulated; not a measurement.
{"formula": "WAlB", "space_group": "Cmcm", "property": "orbital make-up of the electronic states", "method": {"name": "r²SCAN, with Löwdin's projections of the states", "program": "our DFT code", "known_error": "In our tests on 61 crystals, our DFT code and VASP agreed within 0.05 eV on a centre and 1 point on a share nine times in ten, but another choice of orbitals often changes a share by 10 to 60% of itself, and typically moves a centre by 0.1 eV, or by 0.3 for an early metal's d and 0.7 for a metal's p."}, "notes": ["Our DFT code projects the states on free atoms' orbitals, made orthogonal by Löwdin's method, and our own script averages over energy, so counts and shares are approximate.", "A shell's centre is the mean energy of the middle 80% of its filled states, over all its element's atoms, and its marks are the means around their 10% and 90% points. Its count includes its share of the bonds, so a formally empty shell has one too.", "Energies are from the Fermi level, and states are counted down to −17 eV. A shell may have gaps between its marks, so its centre is a mean and needn't be a level. Weight in a distant band can pull a mark far out, and the centre too.", "Densities of states are of both spins, and are converged to about 5%, except beside narrow peaks and in dips. Those at the Fermi level are averaged over about 0.1 eV, so beside a steep edge they take in its tail.", "The rest of the states lies in shells that aren't named, such as most elements' outer s, or in no orbital, as between the atoms. Most metals' empty p shells aren't projected on, so their neighbours' counts and shares take in part of that weight.", "These states are calculated without spin–orbit coupling, which would split W 5d."], "structure": {"cell": {"a": 3.201, "b": 13.915, "c": 3.107}, "sites": [["W", "4c", 0, 0.0903, 0.25], ["Al", "4c", 0, 0.3, 0.25], ["B", "4c", 0, 0.4656, 0.25]], "relaxed_in": "r²SCAN", "starting_structure": "a calculated one from the Materials Project"}, "values": {"filled_shells": {"W 5d": {"electrons_per_atom": 5.1, "centre_eV": -3.83, "lower_mark_eV": -8.2, "upper_mark_eV": -1.2}, "Al 3p": {"electrons_per_atom": 2.1, "centre_eV": -5.0, "lower_mark_eV": -9.7, "upper_mark_eV": -1.8}, "B 2p": {"electrons_per_atom": 2.5, "centre_eV": -6.35, "lower_mark_eV": -10.6, "upper_mark_eV": -3.0}}, "states_at_the_fermi_level_per_eV_per_atom": 0.19, "mean_states_per_eV_per_atom_in_ranges_from_the_fermi_level": {"−1.5 to 0 eV": 0.21, "−0.3 to 0 eV": 0.14, "0 to 0.3 eV": 0.24, "0 to 1.5 eV": 0.3}, "shares_at_the_fermi_level_percent": {"W 5d": 71, "Al 3p": 14, "B 2p": 9, "the rest": 5}, "states_at_the_fermi_level_per_eV_per_atom_of_its_element": {"W 5d": 0.4, "Al 3p": 0.08, "B 2p": 0.051}}, "ground_state": {"method": "r²SCAN", "program": "our DFT code", "energy_above_hull_meV_per_atom": 0, "magnetic_order": "none"}, "notes_on_the_results": {"notes": ["Within 1.5 eV of the Fermi level the density of states, per eV and atom and averaged over about 0.1 eV, is highest (0.47) at +1.45 eV. Within 1.5 eV of the Fermi level it is lowest (0.13) at −0.20 eV."]}, "run_times": {"this_property": ["Our DFT code, r²SCAN single point with density of states (6 atoms, 11×11×11 k-mesh, 21×21×21 k-mesh for the density of states): 19 s on 16 vCPUs (Intel Xeon)."]}}